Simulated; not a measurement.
{"series": "Ni through openings in monolayer 1H-WSe₂", "what_changes": "the opening", "about": "These values are gathered from the members' own records, and the series may have further members that aren't given here. A pair of members is compared in the methods that have both. The methods disagree on it if two put it in opposite orders, each by more than any stated margin, and it's otherwise too close to tell if one is within that margin. Signs are counted likewise. A percentage is null where the mean size is within the margin. Agreement between methods doesn't show that they're right.", "quantities": [{"quantity": "the barrier for one neutral atom to pass through, from where it lands on the upper face (0 where it falls into the opening; a low one can hide a deep trap, as it leaves out the energy to get away), in eV", "methods_and_checks": ["Plane-wave PAW DFT in our DFT code, on a neutral, free-standing sheet. r²SCAN+rVV10 (in TaS₂ and NbS₂, rev-vdW-DF2) relaxed the minima and paths, which the learned potential PET-MAD-S 1.6 proposed, and the other functionals are single points at its structures. The barriers are unchecked, as we found no measured one for a metal's passage through a known opening. Against related measurements, mostly on supported sheets or bulk crystals, r²SCAN+rVV10 missed two of our marks. Taking a top under the free atom's energy plus 0.3 eV as passable, it gave 4 of 5 reported outcomes (3 of them inferred with DFT's help), but not the only one that was blocked, Au at bilayer silica. For K on graphene it gave a binding 46% (0.46 eV) stronger, and a height just over 7% lower, than those on graphite, against marks of 25% and 7%. It met our marks on 6 bond lengths in graphene's holes (1.2% off on average; 4 are EXAFS fits of N-doped carbon powders) and on adatoms' sites and magnetism (5 of 6 right, but not Co's site). The search can miss a lower path or minimum. A second one, with other random starts and twice the effort, moved 5 of 58 random cases' barriers by over 0.1 eV: one down by 0.4 eV (53%), and four up by 8 to 14%. Another learned potential led DFT to a barrier over 0.1 eV lower in 2 of 27 (by 4 to 5%), and to such a deeper minimum in 1 of 28 (by 7% of its binding). Cells about twice as large moved 10 barriers by 0.05 eV on average (1.5% of their mean, but 45% of the smallest), and their binding energies by up to 7%, though the cases that depend most on the k-mesh weren't among them. In 4 cases VASP, on the same structures, differed by up to 0.02 eV in the barrier (at most 8%) and up to 0.13 eV in the binding energy (29% of that one)."], "members": [{"member": "O in place of one Se of the upper face", "r²SCAN+rVV10": 1.96, "HSE06+rVV10": 2.03, "rev-vdW-DF2": 2.02, "RPBE": 2.23}, {"member": "no defect", "r²SCAN+rVV10": 1.43, "HSE06+rVV10": 1.49, "rev-vdW-DF2": 1.48, "RPBE": 1.76}, {"member": "one Se vacancy in the upper face", "note": "The path crosses the sheet about 3.7 Å from the defect's middle, and so beside the opening.", "r²SCAN+rVV10": 2.89, "HSE06+rVV10": 3.05, "rev-vdW-DF2": 2.94, "RPBE": 3.13}, {"member": "one W vacancy", "note": "In r²SCAN+rVV10 the cell's moment is 0 μB at the upper landing and 4 at the top, so the barrier assumes that the spin changes freely on the way. In r²SCAN+rVV10 the opening holds the atom 4.4 eV more tightly than the perfect sheet does, so getting away costs more than passing. The program couldn't confirm that the top is a first-order saddle. At the top an electronic state lies 0.09 eV under the one that the band followed. Its energy is given, though the structure isn't that state's own saddle.", "r²SCAN+rVV10": 0.35, "HSE06+rVV10": 0.3, "rev-vdW-DF2": 0.4, "RPBE": 0.35}, {"member": "two Se vacancies, one in each face and as close as they can be", "r²SCAN+rVV10": 1.93, "HSE06+rVV10": 2.23, "rev-vdW-DF2": 1.93, "RPBE": 2.15}, {"member": "two neighbouring Se vacancies in the upper face", "r²SCAN+rVV10": 3.0, "HSE06+rVV10": 3.24, "rev-vdW-DF2": 3.03, "RPBE": 3.16}, {"member": "a vacancy of one W and three of its Se neighbours (cut from the upper face)", "note": "From above the atom relaxes as far as it does from below, so no barrier was found on the way in. What holds it back is the depth of its minimum. In r²SCAN+rVV10 the opening holds the atom 2.4 eV more tightly than the perfect sheet does, so getting away costs more than passing.", "r²SCAN+rVV10": 0.0}, {"member": "two neighbouring empty Se columns", "note": "A trap lies on the path, out of which the atom has to climb about 1.1 eV in r²SCAN+rVV10, more than the barrier from above. In r²SCAN+rVV10 the cell's moment is 0 μB at the upper landing and 2 at the top, so the barrier assumes that the spin changes freely on the way. In r²SCAN+rVV10 the opening holds the atom 1.8 eV more tightly than the perfect sheet does, so getting away costs more than passing.", "r²SCAN+rVV10": 0.87, "HSE06+rVV10": 1.14, "rev-vdW-DF2": 1.05, "RPBE": 1.3}, {"member": "a vacancy of one W and all its six Se neighbours", "note": "From above the atom relaxes as far as it does from below, so no barrier was found on the way in. What holds it back is the depth of its minimum. Another drop stopped further out, at a height of 0.6 Å and 0.3 eV higher in r²SCAN+rVV10, and the hop in from there wasn't climbed. In r²SCAN+rVV10 the opening holds the atom 2.5 eV more tightly than the perfect sheet does, so getting away costs more than passing. ", "r²SCAN+rVV10": 0.0}], "agreement": {"margin": 0.1, "all methods": {"on_each_member's_sign": {"agree": 7, "disagree": 0}, "on_each_pair's_order": {"agree": 19, "disagree": 0, "too_close_to_tell": 2}}, "HSE06+rVV10 against r²SCAN+rVV10": {"on_each_member's_sign": {"agree": 7, "disagree": 0}, "on_each_pair's_order": {"agree": 20, "disagree": 0, "too_close_to_tell": 1}, "mean_difference": 0.15, "mean_absolute_difference_as_percent_of_the_mean_size": 9.3, "mean_absolute_difference_in_changes_between_members_as_percent_of_their_mean_size": 13.1}, "rev-vdW-DF2 against r²SCAN+rVV10": {"on_each_member's_sign": {"agree": 7, "disagree": 0}, "on_each_pair's_order": {"agree": 19, "disagree": 0, "too_close_to_tell": 2}, "mean_difference": 0.06, "mean_absolute_difference_as_percent_of_the_mean_size": 3.4, "mean_absolute_difference_in_changes_between_members_as_percent_of_their_mean_size": 4.8}, "RPBE against r²SCAN+rVV10": {"on_each_member's_sign": {"agree": 7, "disagree": 0}, "on_each_pair's_order": {"agree": 19, "disagree": 0, "too_close_to_tell": 2}, "mean_difference": 0.236, "mean_absolute_difference_as_percent_of_the_mean_size": 13.3, "mean_absolute_difference_in_changes_between_members_as_percent_of_their_mean_size": 13.4}}}, {"quantity": "the atom's binding energy in the deepest minimum that was found at the opening with the sheet's atoms in their places, from the free atom (positive where it binds), in eV", "methods_and_checks": ["Plane-wave PAW DFT in our DFT code, on a neutral, free-standing sheet. r²SCAN+rVV10 (in TaS₂ and NbS₂, rev-vdW-DF2) relaxed the minima and paths, which the learned potential PET-MAD-S 1.6 proposed, and the other functionals are single points at its structures. The barriers are unchecked, as we found no measured one for a metal's passage through a known opening. Against related measurements, mostly on supported sheets or bulk crystals, r²SCAN+rVV10 missed two of our marks. Taking a top under the free atom's energy plus 0.3 eV as passable, it gave 4 of 5 reported outcomes (3 of them inferred with DFT's help), but not the only one that was blocked, Au at bilayer silica. For K on graphene it gave a binding 46% (0.46 eV) stronger, and a height just over 7% lower, than those on graphite, against marks of 25% and 7%. It met our marks on 6 bond lengths in graphene's holes (1.2% off on average; 4 are EXAFS fits of N-doped carbon powders) and on adatoms' sites and magnetism (5 of 6 right, but not Co's site). The search can miss a lower path or minimum. A second one, with other random starts and twice the effort, moved 5 of 58 random cases' barriers by over 0.1 eV: one down by 0.4 eV (53%), and four up by 8 to 14%. Another learned potential led DFT to a barrier over 0.1 eV lower in 2 of 27 (by 4 to 5%), and to such a deeper minimum in 1 of 28 (by 7% of its binding). Cells about twice as large moved 10 barriers by 0.05 eV on average (1.5% of their mean, but 45% of the smallest), and their binding energies by up to 7%, though the cases that depend most on the k-mesh weren't among them. In 4 cases VASP, on the same structures, differed by up to 0.02 eV in the barrier (at most 8%) and up to 0.13 eV in the binding energy (29% of that one)."], "members": [{"member": "O in place of one Se of the upper face", "note": "In r²SCAN+rVV10 a minimum away from the opening lies 0.11 eV deeper.", "r²SCAN+rVV10": 2.59, "HSE06+rVV10": 1.77, "rev-vdW-DF2": 2.77, "RPBE": 2.02}, {"member": "no defect", "r²SCAN+rVV10": 2.6, "HSE06+rVV10": 1.78, "rev-vdW-DF2": 2.78, "RPBE": 2.01}, {"member": "one Se vacancy in the upper face", "note": "The path crosses the sheet about 3.7 Å from the defect's middle, and so beside the opening.", "r²SCAN+rVV10": 4.34, "HSE06+rVV10": 3.6, "rev-vdW-DF2": 4.52, "RPBE": 3.68}, {"member": "one W vacancy", "note": "The program couldn't confirm that the top is a first-order saddle. At the top an electronic state lies 0.09 eV under the one that the band followed. Its energy is given, though the structure isn't that state's own saddle.", "r²SCAN+rVV10": 7.0, "HSE06+rVV10": 6.42, "rev-vdW-DF2": 6.76, "RPBE": 5.9}, {"member": "two Se vacancies, one in each face and as close as they can be", "r²SCAN+rVV10": 3.95, "HSE06+rVV10": 3.21, "rev-vdW-DF2": 4.15, "RPBE": 3.35}, {"member": "two neighbouring Se vacancies in the upper face", "r²SCAN+rVV10": 4.41, "HSE06+rVV10": 3.63, "rev-vdW-DF2": 4.6, "RPBE": 3.77}, {"member": "a vacancy of one W and three of its Se neighbours (cut from the upper face)", "r²SCAN+rVV10": 5.02, "HSE06+rVV10": 4.02, "rev-vdW-DF2": 5.15, "RPBE": 4.42}, {"member": "two neighbouring empty Se columns", "r²SCAN+rVV10": 4.37, "HSE06+rVV10": 3.47, "rev-vdW-DF2": 4.32, "RPBE": 3.43}, {"member": "a vacancy of one W and all its six Se neighbours", "r²SCAN+rVV10": 5.08, "HSE06+rVV10": 4.55, "rev-vdW-DF2": 5.04, "RPBE": 4.46}], "agreement": {"margin": 0.1, "all methods": {"on_each_member's_sign": {"agree": 9, "disagree": 0}, "on_each_pair's_order": {"agree": 30, "disagree": 1, "too_close_to_tell": 5}}, "HSE06+rVV10 against r²SCAN+rVV10": {"on_each_member's_sign": {"agree": 9, "disagree": 0}, "on_each_pair's_order": {"agree": 31, "disagree": 0, "too_close_to_tell": 5}, "mean_difference": -0.768, "mean_absolute_difference_as_percent_of_the_mean_size": 17.6, "mean_absolute_difference_in_changes_between_members_as_percent_of_their_mean_size": 11.3}, "rev-vdW-DF2 against r²SCAN+rVV10": {"on_each_member's_sign": {"agree": 9, "disagree": 0}, "on_each_pair's_order": {"agree": 31, "disagree": 0, "too_close_to_tell": 5}, "mean_difference": 0.0811, "mean_absolute_difference_as_percent_of_the_mean_size": 3.5, "mean_absolute_difference_in_changes_between_members_as_percent_of_their_mean_size": 10.9}, "RPBE against r²SCAN+rVV10": {"on_each_member's_sign": {"agree": 9, "disagree": 0}, "on_each_pair's_order": {"agree": 30, "disagree": 0, "too_close_to_tell": 6}, "mean_difference": -0.702, "mean_absolute_difference_as_percent_of_the_mean_size": 16.1, "mean_absolute_difference_in_changes_between_members_as_percent_of_their_mean_size": 12.2}}}]}